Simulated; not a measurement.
{"formula": "NaSn2MoF8", "space_group": "P-1", "property": "orbital make-up of the electronic states", "method": {"name": "r²SCAN+U (U = 2.7 eV on Mo), with Löwdin's projections of the states", "program": "our DFT code", "known_error": "In our tests on eleven compounds of Cr to Ni, VASP's U, which acts on other orbitals than our DFT code's, gave the d states 1 to 9 points more of the valence edge, in one made the lowest empty state another band's, and moved the d states' centre up by up to 0.4 eV and the anion's p down by up to 0.6 in the five where those were compared, while another choice of orbitals often changes a share by 10 to 60% of itself."}, "notes": ["Our DFT code projects the states on free atoms' orbitals, made orthogonal by Löwdin's method, and our own script averages over energy, so counts and shares are approximate.", "A shell's centre is the mean energy of the middle 80% of its filled states, over all its element's atoms, and its marks are the means around their 10% and 90% points. Its count includes its share of the bonds, so a formally empty shell has one too.", "What a shell has below the lowest energy that is counted, as in the 2s bands of N, O and F, is left out, so its count can be short.", "Energies are from the valence-band top, and states are counted down to −12 eV, or −17 for Sn 5s. A shell may have gaps between its marks, so its centre is a mean and needn't be a level. Weight in a distant band can pull a mark far out, and the centre too.", "The U lowers the filled states of the shell that it acts on and raises the empty ones, so these figures depend on its size.", "The shares of the highest filled and the lowest empty state are means over any states that are degenerate with them. Those within 0.3 eV can differ, since a flatter band nearby can outweigh that state.", "The rest of the states lies in shells that aren't named, such as most elements' outer s, or in no orbital, as between the atoms. Most metals' empty p shells aren't projected on, so their neighbours' counts and shares take in part of that weight.", "These states are calculated without spin–orbit coupling, which would split Sn 5p.", "The remaining notes are on the crystal's structure and ground state.", "The gap in r²SCAN+U may be too narrow, but a U on Mo or W can also open a gap in a crystal that is really a metal.", "r²SCAN+U can choose the wrong magnetic order, or give one to a crystal that really has none."], "caution": "The crystal's structure or ground state is in some doubt; see the notes after the results.", "structure": {"cell": {"a": 5.556, "b": 5.395, "c": 7.889, "alpha": 68.1, "beta": 65.15, "gamma": 76.93}, "sites": [["Na", "1a", 0, 0, 0], ["Sn", "2i", 0.4298, 0.4737, 0.7996], ["Mo", "1b", 0, 0, 0.5], ["F", "2i", 0.3564, 0.1886, 0.3483], ["F", "2i", 0.0812, -0.1348, 0.752], ["F", "2i", 0.2281, 0.6612, 0.4381], ["F", "2i", 0.2986, 0.6651, 0.0489]], "relaxed_in": "r²SCAN+U (U = 2.7 eV on Mo)", "starting_structure": "a calculated one from the Alexandria database"}, "values": {"filled_shells": {"Sn 5s": {"electrons_per_atom": 1.7, "centre_eV": -3.75, "lower_mark_eV": -8.0, "upper_mark_eV": -0.9}, "Sn 5p": {"electrons_per_atom": 0.9, "centre_eV": -4.0, "lower_mark_eV": -6.1, "upper_mark_eV": -0.9}, "Mo 4d": {"electrons_per_atom": 3.8, "centre_eV": -2.54, "lower_mark_eV": -6.0, "upper_mark_eV": -0.2}, "F 2p": {"electrons_per_atom": 5.6, "centre_eV": -4.54, "lower_mark_eV": -6.3, "upper_mark_eV": -3.3}}, "shares_within_0.3_eV_of_the_valence_band_top_percent": {"Mo 4d": 56, "F 2p": 32, "Sn 5s": 6, "Sn 5p": 3, "the rest": 2}, "shares_within_0.3_eV_of_the_conduction_band_bottom_percent": {"Sn 5p": 50, "Mo 4d": 19, "F 2p": 6, "Sn 5s": 2, "the rest": 23}, "shares_of_the_highest_filled_state_percent": {"Mo 4d": 48, "F 2p": 35, "Sn 5s": 10, "Sn 5p": 5, "the rest": 2}, "shares_of_the_lowest_empty_state_percent": {"Sn 5p": 51, "Mo 4d": 17, "F 2p": 5, "Sn 5s": 2, "the rest": 26}, "other_spins_edge_below_the_valence_band_top_eV": 0.78, "other_spins_edge_above_the_conduction_band_bottom_eV": 0.21, "top_and_bottom_have_opposite_spins": false}, "ground_state": {"method": "r²SCAN+U", "program": "our DFT code", "energy_above_hull_meV_per_atom": 42, "magnetic_order": "ferromagnetic", "kind_of_order_is_decided_in_this_method": false}, "notes_on_the_results": {"notes": ["The remaining notes are on the crystal's structure and ground state.", "The crystal's relaxation moved far from the starting structure.", "The magnetic order is undecided, since the lowest states are too close to rank with confidence.", "The gap depends on the order: in r²SCAN+U and on the same k-points, another state, with opposed spins and no net moment, has a gap that is 0.12 eV wider."]}, "run_times": {"this_property": ["Our DFT code, r²SCAN+U single point with density of states (12 atoms, 100 k-points, 968-point k-mesh for the density of states, spin-polarised): 78 s on 16 vCPUs (Intel Xeon)."]}}